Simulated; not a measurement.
{"formula": "NiPt2Se4", "space_group": "Fd-3m", "property": "optical response and colour of a metal", "method": {"name": "r²SCAN", "program": "dft", "known_error": "In our tests on 21 metals, its reflectance near 633 nm missed the measured one by 4 percentage points in the median, but by 19 to 28 in copper, TiN and AuAl₂, and in an earlier test by 38 in VN."}, "notes": ["The spectrum is that of independent particles, without local fields or spin–orbit coupling. The free electrons' damping isn't calculated, but taken as 0.1 eV. The transitions between bands are smeared by 0.1 eV, and their lifetimes, which would smooth peaks and dips, are left out.", "A reflectance is a flat surface's at normal incidence, and the colour is that of its mirror reflection in daylight. They and ε are means over polarisations. The film is free-standing and has that mean ε, and the sunlight is AM1.5G. The sphere is far smaller than the wavelength, and a value for a range is a mean over photon energy. The dip is the lowest clear local minimum from 390 to 750 nm, and its place is only rough."], "caution": "Some of these results are doubtful; see the notes after them.", "values": {"unscreened_plasma_energy_of_free_electrons_eV": null, "lowest_plasmon_eV": null, "interband_onset_eV": null, "reflectance_percent": {"450 nm": 27, "550 nm": 58, "633 nm": 62, "650 nm": 61}, "permittivity_at_633_nm": {"ε1": -6.4, "ε2": 24}, "dip_in_reflectance": {"wavelength_nm": 450, "reflectance_percent": 27}, "interband_ε2": {"0.5 eV": 7.1, "0.75 eV": 23, "1 eV": 37, "1.25 eV": 34, "1.5 eV": 36, "2 eV": 22, "3 eV": 10, "5 eV": 7.6}, "plasmonic_quality_−ε1/ε2_at_633_nm": 0.27, "colour_CIELAB": {"L*": 80, "a*": -5, "b*": 28, "C*": 28}, "sunlight_absorbed_by_an_opaque_piece_percent": 45, "daylight_through_a_10_nm_film_percent": 31, "absorption_of_a_small_sphere_in_water_um2_per_um3": {"400 to 700 nm": 20, "700 to 1350 nm": 3.6}, "mean_interband_ε2_from_800_to_2500_nm": 29}, "structure": {"origin_choice": 2, "cell": {"a": 10.324}, "sites": [["Ni", "8a", 0.125, 0.125, 0.125], ["Pt", "16d", 0.5, 0.5, 0.5], ["Se", "32e", 0.2553, 0.2553, 0.2553]], "relaxed_in": "r²SCAN", "starting_structure": "a calculated one from the Alexandria database"}, "ground_state": {"method": "r²SCAN", "program": "dft", "energy_above_hull_meV_per_atom": 36, "magnetic_order": "none"}, "notes_on_the_results": {"notes": ["In this method it is a semimetal, whose few free carriers depend on how the Fermi level is smeared. Their plasma energy comes out about 1.5 eV, which is too rough to count as a value, and the plasmon gets none either.", "Up to 8 eV, the mean ε₂ of the transitions between bands has local peaks of 38 at 1.0 eV, 12 at 3.2 eV and 8.2 at 5.8 eV. It is already over 1 at 0.3 eV, the lowest energy that is looked at, so no onset is given.", "Between 0.5 and 5 eV, a small sphere of it in water absorbs with its most prominent peak at 2.56 eV, where its cross-section for each volume is 39 μm² per μm³ and ε is −1.8 + 6.6i. The sphere's plasmon needs ε₁ near −3.5 and a small ε₂."]}, "run_times": {"this_property": ["r²SCAN single point with independent-particle optics (14 atoms, 6×6×6 k-mesh, 229 bands, k·p interpolation between the k-points): 96 s on 4 vCPUs (Intel Xeon)."]}}